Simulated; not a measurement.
{"formula": "BiVO4", "space_group": "I4_1/a", "property": "vacancy", "of": {"defect": "V vacancy", "charge": 0}, "method": {"name": "r²SCAN supercell, relaxed in a fixed cell", "program": "dft", "known_error": "In 25 pure metals the vacancy's energy was 0.3 eV from the measured one on average and up to 1.1 eV off, and five vacancies other than O's in compounds with a gap were 0.2 to 1.1 eV too low; no alloy or metallic compound was checked, and of magnetic compounds only two oxides, whose O vacancies were 0.3 and 0.9 eV too high."}, "notes": ["Only the neutral defect was calculated, though in a crystal with a gap a charged one may cost less.", "The values leave out spin–orbit coupling.", "The remaining notes are on the crystal's structure and ground state.", "With spin–orbit coupling a gap in r²SCAN is usually too narrow, so it needn't be nearer the real one than the gap without."], "structure": {"origin_choice": 2, "cell": {"a": 5.121, "c": 11.621}, "sites": [["Bi", "4a", 0, 0.25, 0.125], ["V", "4b", 0, 0.25, 0.625], ["O", "16f", 0.1391, 0.0011, 0.7037]], "relaxed_in": "r²SCAN", "starting_structure": "a calculated one from the Materials Project"}, "values": {"formation_energy_with_its_atom_put_in_its_element_eV": null, "element_as": null, "change_of_net_moment_muB": null}, "ground_state": {"method": "r²SCAN", "program": "dft", "energy_above_hull_meV_per_atom": 0, "magnetic_order": "none"}, "notes_on_the_results": {"notes": ["Its energy isn't settled. One Bi lies 6.4 Å away, about as far as the supercell reaches, yet its bond to one O, which is 4.0 Å from the defect, goes from 2.43 to 2.78 Å. So the distortion may be that of the defect and its copies together, and a lone one's may differ. In a supercell of 60 atoms that repeats every 10.0 Å, the calculation gave 11.90 eV for the vacancy, against bcc V (space group Im-3m). The cell's net moment changed by 1.00 μB. A lone vacancy's energy in this crystal may be very different, so nothing here counts as a value. A learned potential (PET-OMat) gave DFT its first guess. Five further starting structures for DFT had a new bond or two between the vacancy's anions. Those gave no clearly lower form.", "The remaining notes are on the crystal's structure and ground state.", "The crystal's relaxation began in space group C2/c with 12 atoms in the primitive cell, and ended within 0.03 Å of the higher symmetry of space group I4_1/a.", "Without spin–orbit coupling, a wide gap in r²SCAN of an oxide of Bi is typically within about 10% of the measured edge of absorption."]}, "run_times": {"this_property": ["The learned potential PET-OMat, relaxations of a supercell with a vacancy (59 atoms, 1 defect position): 73 s on 16 vCPUs (AMD EPYC).", "r²SCAN relaxation in a fixed cell, 16 runs (2×2×2 k-mesh): from 26 s (59 atoms, 8 steps) to 1.9 min (59 atoms, spin-polarised, 17 steps) on 16 vCPUs (AMD EPYC), summing to 16 min.", "r²SCAN single point, 18 runs (59 atoms, spin-polarised): from 20 s (2×2×2 k-mesh) to 84 s (3×3×3 k-mesh) on 16 vCPUs (AMD EPYC), summing to 10 min.", "r²SCAN single point, 2 runs (12 atoms): 6 s (40 k-points) and 10 s (135 k-points) on 4 vCPUs (AMD EPYC).", "Together these used 7.5 vCPU-hours.", "Its runs, timed or not, include those on the perfect crystal, but not any shared ones behind its element's energy."]}}